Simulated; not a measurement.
{"formula": "Ba3BiO", "space_group": "Pm-3m", "property": "surface energy and work function", "of": {"face": "(1 0 0)", "termination": "half a plane of Ba2O, with BaBi at 2.71 Å beneath it as cut"}, "method": {"name": "r²SCAN+rVV10 on a slab", "program": "dft", "known_error": "In our r²SCAN tests, work functions were 0.2 eV too low on average and up to 0.7 (37 faces of 16 crystals), and five elements' mean surface energies within 21% of measurement; compounds' are untested."}, "notes": ["The surface stress is rough: in our test on one face of a metal, it went from 0.8 to 1.9 N/m with the mesh and the thickness.", "The cut leaves half of one plane on each side, and a face that ends in a whole plane can have very different values.", "The cut breaks 13.7 Ba–Bi (3.83 Å) and 6.8 Ba–O (2.71 Å) bonds per nm², for the two new faces together.", "The slab is bare and stoichiometric. A learned potential (PET-OMat) chose its cut and starting positions, from which r²SCAN+rVV10 relaxed it. A reconstruction may have been missed, and no other thickness was tried.", "The values leave out spin–orbit coupling."], "caution": "Some of these results are doubtful; see the notes after them.", "values": {"surface_energy_J_per_m2": 0.57, "work_function_eV": 2.47, "tensile_surface_stress_averaged_over_directions_N_per_m": 1.3, "outer_atoms_move_out_from_slab_middle_A": {"Ba": {"least": 0.06, "greatest": 0.27}, "O": -0.22}}, "structure": {"cell": {"a": 5.412}, "sites": [["Ba", "3c", 0, 0.5, 0.5], ["Bi", "1a", 0, 0, 0], ["O", "1b", 0.5, 0.5, 0.5]], "relaxed_in": "r²SCAN+rVV10", "starting_structure": "a calculated one from the Alexandria database", "slab": {"atoms": 30, "thickness_A": 16.2, "surface_cell": {"a": 5.41, "b": 10.82, "gamma": 90.0}}}, "ground_state": {"method": "r²SCAN+rVV10", "program": "dft", "energy_above_hull_meV_per_atom": 25, "magnetic_order": "none"}, "notes_on_the_results": {"notes": ["Those differ slightly, which adds to the error of any difference between the runs, and can by itself fail a check.", "Another cut of this face gives 0.47 J/m², as the mean of its two sides."]}, "run_times": {"this_property": ["The learned potential PET-OMat, first guess at the structure, which DFT may not use (5 atoms): 7 s on 4 vCPUs (Intel Xeon).", "The learned potential PET-OMat, screening and relaxations of candidate slabs, 3 runs (at most 112 atoms): from 41 s (1 face) to 3.1 min (7 faces) on 16 vCPUs (AMD EPYC), summing to 5.5 min.", "r²SCAN+rVV10 relaxation in a fixed cell, 4 runs (cell with vacuum): from 18 s (15 atoms, 49 k-points, 5 steps) to 3.8 min (60 atoms, 12 k-points, 7 steps) on 16 vCPUs (AMD EPYC), summing to 5.8 min.", "r²SCAN+rVV10 single point, 5 runs: from 14 s (10 atoms, 600 k-points) to 1.8 min (60 atoms, 25 k-points, cell with vacuum) on 16 vCPUs (AMD EPYC), summing to 3.9 min.", "r²SCAN+rVV10 single point, 2 runs (5 atoms): 24 s (1,200 k-points) and 54 s (1,360 k-points) on 4 vCPUs (AMD EPYC).", "r²SCAN+rVV10 single point (30 atoms, 50 k-points, cell with vacuum): 2.6 min on 16 vCPUs (AMD EPYC).", "Together these used 4.9 vCPU-hours.", "These runs were for 4 cuts of its faces together."]}}